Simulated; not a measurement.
{"conductor": "MoSi2 (C11b)", "fault": "antiphase boundary on (1 0 0), with the vector 1/3[0 0 1]", "series": ["Planar faults in MoSi2 (C11b)", "The antiphase boundary on (1 0 0), with the vector 1/3[0 0 1], in C11b conductors"], "method_of_the_energies": "Plane-wave PAW DFT in our DFT code, at 0 K, without vibrations or spin–orbit coupling. The periodic cell has 66 atoms, and two faults about 18 Å apart, which an inversion makes alike. r²SCAN relaxed its atoms (to 0.015 eV/Å, on a coarser mesh, and without the program's test for saddles) and its third vector. The energies are single points on a mesh of 484 k-points in the whole zone, in 2 layers along the normal, with a Gaussian smearing of 0.15 eV extrapolated to none, and with the search for lower electronic states on. Those in PBEsol and RPBE are on r²SCAN's structures, scaled evenly to each method's own bulk volume. The plane waves fade out smoothly around 450 eV in r²SCAN, 450 eV in PBEsol and 450 eV in RPBE. The fault's energy is the excess over the perfect crystal, on the same k-points in the plane, so that much of their error cancels.", "method_of_the_resistance": "Landauer transmission at zero bias between two semi-infinite perfect crystals, from plane-wave PAW DFT in our DFT code, in r²SCAN, PBEsol and LAK (the meta-GGA of Lebeda, Aschebrock and Kümmel), all on one structure. The junction's potential comes from a slab of 132 atoms, with about 25 Å or more of each crystal, k-points that span 38 Å or more, a Gaussian smearing of 0.1 eV and no search for lower electronic states. The program then solved that slab again with Fermi–Dirac occupations at 300 K, on k-points that it chose for an error of 2% in the resistance (544 inequivalent ones in r²SCAN, where the table of runs counts the first run's). Each crystal's potential comes from a bulk run of its own. The plane waves fade out smoothly around 450 eV in r²SCAN, 300 eV in PBEsol and 570 eV in LAK. The conductance per area, G, is averaged over the electrons' energies at 300 K, with the atoms at rest, and is summed over 766 inequivalent k-points in r²SCAN, which the program refined. With G₁ and G₂ the perfect crystals' ballistic conductances, the specific resistance is 1/G − (1/G₁ + 1/G₂)/2, a formula that takes the arriving electrons' directions to be randomised. 1 fΩ m² is 10⁻¹⁵ Ω m². The junction is one fault of the periodic cell, cut midway to the next on each side, and not relaxed again.", "structure_found_by": "The crystal above a plane was moved by the vector. r²SCAN relaxed that from a shaken start, in its smallest repeat. So it's the sharp fault, with no search for a wider or rebuilt one.", "tests": "For four faults in Cu, Ru and NiAl, a cell about 1.5 times as long, on finer meshes, changed the energy by under 1% and the resistance by under 3%. On 15 ordered grain boundaries in 11 conductors, 25 Å of each crystal in the slab changed the resistance by at most 0.5%. As a second code, SIESTA with TBtrans repeated 21 of our smaller general boundaries and faults in PBEsol, on the same structures and by the same formula. Of those, 9 had guests, and all were drawn at random. Our DFT code's whole resistance differed from SIESTA's by a median 0.9%, and by at most 19%.", "lab_check": "We found no usable measurement of the resistance of a boundary or fault in such a compound. On elemental metals' clean boundaries this method missed its lab check, as in earlier studies, since real polycrystals resisted up to several times as much. These energies haven't been compared with measurements.", "geometry": {"r²SCAN_lattice_constants_A": [3.202, 3.202, 7.818], "further_slide_as_it_relaxed_A": 0.2}, "doubts": ["Some of these results are doubtful; see the notes after them."], "energy_J_m2": {"r²SCAN": 2.256, "PBEsol": 2.125, "RPBE": 1.978}, "resistance": {"r²SCAN": {"specific_resistance_fOhm_m2": 9.82, "conductance_per_fOhm_m2": 0.05257, "perfect_crystal's_ballistic_conductance_per_fOhm_m2": 0.109, "percent_of_channels_reflected": 51.6, "program's_estimate_of_the_k_sum's_error_in_the_conductance_percent": 1.4}, "PBEsol": {"specific_resistance_fOhm_m2": 9.25, "conductance_per_fOhm_m2": 0.05604, "perfect_crystal's_ballistic_conductance_per_fOhm_m2": 0.116, "percent_of_channels_reflected": 51.8, "program's_estimate_of_the_k_sum's_error_in_the_conductance_percent": 1.4}, "LAK": {"specific_resistance_fOhm_m2": 10.9, "conductance_per_fOhm_m2": 0.04769, "perfect_crystal's_ballistic_conductance_per_fOhm_m2": 0.0997, "percent_of_channels_reflected": 52.2, "program's_estimate_of_the_k_sum's_error_in_the_conductance_percent": 1.2}}, "its_range_across_methods_as_percent_of_their_mean": 16.9, "resistivity_that_one_such_fault_across_a_line_every_10_nm_would_add_uOhm_cm": {"r²SCAN": 98.2, "PBEsol": 92.5, "LAK": 109}, "copper_by_the_same_methods": {"of": "the mean of six asymmetric high-angle grain boundaries", "specific_resistance_fOhm_m2": {"r²SCAN": 0.185, "PBEsol": 0.184, "LAK": 0.19}, "this_one's_over_that": {"r²SCAN": 53, "PBEsol": 50, "LAK": 57}}, "the_fault": {"about": "In r²SCAN, against the perfect crystal with as many atoms. An atom is disturbed if its dozen or so nearest neighbours lie, as a root mean square, over 0.26 Å from their places on either side, where one of the wrong element counts as missing.", "repeat's_area_A2": 25.0, "excess_volume_A3_per_A2": 0.1, "disturbed_atoms_per_nm2": 39.9, "thickness_of_their_layer_A": 4.9, "change_in_pairs_within_2.92_A_per_nm2": {"Si–Si": 8.0, "Si–Mo": -16.0, "Mo–Mo": 0.0}, "shortest_distances_A": {"Si–Si": {"here": 2.53, "in_the_bulk": 2.58}, "Si–Mo": {"here": 2.49, "in_the_bulk": 2.6}, "Mo–Mo": {"here": 3.01, "in_the_bulk": 3.2}}, "roomiest_hole's_distance_to_its_atoms_A": {"here": 1.84, "in_the_bulk": 1.73}}, "structure": {"repeat_in_the_plane_A": [[3.2018, 0.0, 0.0], [0.0, 7.8181, 0.0]], "lower_crystal": {"fills_the_heights_below_A": -0.8, "vectors_A": [[3.2018, 0.0, 0.0], [0.0, 7.8181, 0.0], [-1.6009, -3.909, 1.6009]], "atoms_A": [["Mo", 3.202, 7.818, 0.0], ["Si", 3.202, 5.197, 0.0], ["Si", 3.202, 2.621, 0.0]]}, "atoms_between_A": [["Si", 0.0, 5.197, 0.0], ["Mo", 0.0, 0.0, 0.0], ["Si", 0.0, 2.621, 0.0], ["Mo", 1.601, 3.909, 1.597], ["Si", 1.601, 6.532, 1.602], ["Si", 1.601, 1.288, 1.604], ["Si", 0.0, 5.201, 3.194], ["Si", 0.0, 2.618, 3.201], ["Mo", 0.0, 0.0, 3.215], ["Mo", 1.601, 3.908, 4.77], ["Si", 1.601, 1.285, 4.81], ["Si", 1.601, 6.53, 4.813], ["Si", 0.0, 2.605, 6.355], ["Si", 0.0, 5.203, 6.401], ["Mo", 0.0, 0.015, 6.459], ["Mo", 1.601, 3.876, 7.854], ["Si", 1.601, 6.364, 7.988], ["Si", 1.601, 1.374, 8.099], ["Si", -0.001, 0.123, 9.611], ["Si", 0.0, 2.955, 9.728], ["Mo", 0.0, 5.441, 9.862], ["Mo", 1.6, 1.484, 11.254], ["Si", 1.601, 4.115, 11.314], ["Si", 1.601, 6.713, 11.359], ["Si", 0.0, 2.787, 12.901], ["Si", 0.0, 0.215, 12.903], ["Mo", 0.0, 5.41, 12.944], ["Mo", 1.6, 1.499, 14.499], ["Si", 1.6, 6.699, 14.513], ["Si", 1.601, 4.117, 14.52], ["Si", 0.0, 0.212, 16.11], ["Si", 0.0, 2.786, 16.112], ["Mo", 0.0, 5.408, 16.117], ["Mo", 1.6, 1.499, 17.714], ["Si", 1.6, 6.697, 17.714], ["Si", 1.601, 4.12, 17.714]], "upper_crystal": {"fills_the_heights_above_A": 18.514, "vectors_A": [[3.2018, 0.0, 0.0], [0.0, 7.8181, 0.0], [-1.6009, -3.909, 1.6009]], "atoms_A": [["Mo", 1.601, 1.499, 17.714], ["Si", 1.601, -1.122, 17.714], ["Si", 1.601, -3.697, 17.714]]}}, "notes_on_the_results": {"doubts": ["In r²SCAN, PBEsol and LAK: a crystal has few channels. "]}, "run_times": ["r²SCAN relaxation of the bulk, in our DFT code (3 atoms): 53 s on 16 vCPUs (AMD EPYC).", "r²SCAN relaxation of the faulted cell, in our DFT code (66 atoms): 13 s on one H200.", "r²SCAN single points of the grains' perfect crystals, in our DFT code, 2 runs (3 atoms): 7 to 14 s each on one H200.", "r²SCAN single point of the bicrystal, in our DFT code (66 atoms): 30 s on one H200.", "PBEsol relaxation of the bulk, in our DFT code (3 atoms): 36 s on 16 vCPUs (AMD EPYC).", "PBEsol single point of the bicrystal, in our DFT code (66 atoms): 22 s on one H200.", "PBEsol single points of the grains' perfect crystals, in our DFT code (3 atoms): 14 s on one H200.", "RPBE relaxation of the bulk, in our DFT code (3 atoms): 35 s on 16 vCPUs (AMD EPYC).", "RPBE single point of the bicrystal, in our DFT code (66 atoms): 26 s on one H200.", "RPBE single points of the grains' perfect crystals, in our DFT code (3 atoms): 11 s on one H200.", "r²SCAN transmission in our DFT code (132 atoms): 350 s on one H200.", "PBEsol transmission in our DFT code (132 atoms): 190 s on one H200.", "LAK transmission in our DFT code (132 atoms): 1,251 s on one H200."]}